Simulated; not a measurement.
{"formula": "YAu2Al2", "space_group": "P4/nmm", "property": "Mössbauer parameters", "of": {"nucleus": "197Au"}, "method": {"name": "r²SCAN", "program": "dft", "known_error": "Those of linear gold(I) were 11 to 38% too small, and those of square-planar gold(III) up to 1.9 mm/s off, most of all where the measured one is near zero."}, "notes": ["Spin–orbit coupling is left out, which can move the gradients at and beside Au. In our tests it moved some heavy elements' by next to nothing, and Bi's in Bi₂Se₃ by over half.", "The line was fitted to shifts from −1.47 to +2.45 mm/s, so one outside that range may be further off."], "values": {"sites": {"Au1": {"isomer_shift_mm_per_s": null, "quadrupole_splitting_mm_per_s": -1.14, "Vzz_1e21_V_per_m2": -10.7, "asymmetry": 0, "Vzz_axis": "along c"}, "Au2": {"isomer_shift_mm_per_s": null, "quadrupole_splitting_mm_per_s": 0.79, "Vzz_1e21_V_per_m2": 7.48, "asymmetry": 0, "Vzz_axis": "along c (towards a neighbouring Al)"}}}, "structure": {"origin_choice": 2, "cell": {"a": 4.31, "c": 10.477}, "sites": [["Y", "2c", 0.25, 0.25, 0.249], ["Au", "2a", 0.75, 0.25, 0], ["Au", "2c", 0.25, 0.25, 0.6335], ["Al", "2b", 0.75, 0.25, 0.5], ["Al", "2c", 0.25, 0.25, 0.8681]], "relaxed_in": "r²SCAN", "starting_structure": "a calculated one from the Alexandria database"}, "ground_state": {"method": "r²SCAN", "program": "dft", "energy_above_hull_meV_per_atom": 0, "magnetic_order": "none"}, "notes_on_the_results": {"notes": ["The parameters are for atoms at rest. Velocities are for the γ ray of 77.3 keV. The splitting has the sign of eQVzz, for the ground level's tabulated quadrupole moment Q of +547 mb (Stone, IAEA, INDC(NDS)-0833, 2021). A site's number counts its element's sites in the structure's order.", "At Au1 the isomer shift comes out as +3.95 mm/s.", "At Au2 the isomer shift comes out as +5.54 mm/s.", "By Löwdin's projections in the DFT code, Au1's d orbitals hold 9.60 electrons, and dxy + dx²−y² − (dxz + dyz)/2 − dz² is +0.02, with z along the axis of Vzz; Au2's d orbitals hold 9.53 electrons, and dxy + dx²−y² − (dxz + dyz)/2 − dz² is +0.01, with z along the axis of Vzz. These counts move charge from anions to cations, so they compare only between sites with like neighbours, and to about 0.03 electron. A positive imbalance makes Vzz more positive, but uneven p orbitals, which aren't counted, often outweigh it.", "The isomer shift is against a source in Pt, from the density at the nucleus by a straight line that is fitted to the measured shifts of 12 sites. It misses those by nearly a fifth of their range, so the shift isn't given as a value."]}, "run_times": {"this_property": ["r²SCAN single point with electric field gradients (10 atoms, 2,000 k-points): 2.0 min on 4 vCPUs (Intel Xeon).", "r²SCAN single point with electric field gradients on a coarser k-mesh as a check (10 atoms, 968 k-points): 64 s on 4 vCPUs (Intel Xeon).", "r²SCAN single point (10 atoms, 432 k-points): 15 s on 4 vCPUs (AMD EPYC).", "Together these used 13 vCPU-minutes."]}}